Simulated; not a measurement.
{"formula": "CsSmSiS4", "space_group": "P2_12_12_1", "property": "point defect", "of": {"defect": "interstitial H"}, "method": {"name": "HSE06 supercell at one k-point, with the atoms held where r²SCAN+rVV10 left them after a search in PBEsol, and corrected for its size", "program": "VASP 6.6.1, with our DFT code for the band gap and the permittivities, and pydefect 0.10.1 for the correction", "known_error": "Hydrogen's levels were 0.09 eV from measured ones on average in eight semiconductors, though in wide gaps it came out deep where a shallow state is also seen."}, "notes": ["Charges from +1 to −1 were calculated, in a supercell of 112 atoms whose images lie 13.4 Å apart. There, at one mean-value k-point, away from Γ, VASP relaxed eleven defect structures with PBEsol, and then, with r²SCAN+rVV10, the best at each charge that the defect held. A relaxation stops, often at its first step in the second functional, once it is predicted to gain under 4 meV more in the first or 8 meV in the second, and that gain is counted. One that runs out of steps may have up to 50 meV left. The size correction (after Kumagai and Oba) uses a static permittivity of 6.3 to 11.0 by axis.", "Only its likeliest places were calculated, so a lower one may have been missed. Only the nearest neighbours are listed, so longer bonds may be left out.", "The remaining notes are on the crystal's structure and ground state.", "Sm is calculated as trivalent, with its 4f electrons held in the core, so their moment and levels are left out. Its PAW file is pslibrary's, regenerated with an added f projector that was set by agreement with VASP.", "Sm's empty 4f level may really lie below the conduction band, and narrow the gap.", "The gap in r²SCAN+rVV10 is usually too narrow, unless a real 4f level lies inside it."], "caution": "Some of these results are doubtful; see the notes after them.", "values": {"host_band_gap_eV": 3.82, "stable_charges": [1, -1], "transition_levels": [{"charges": "+1/-1", "above_valence_band_eV": 2.51, "below_conduction_band_eV": 1.31}]}, "structure": {"cell": {"a": 6.378, "b": 6.708, "c": 17.629}, "sites": [["Cs", "4a", -0.0032, 0.0098, 0.0325], ["Sm", "4a", 0.2069, 0.5164, 0.728], ["Si", "4a", 0.2109, 0.0182, 0.3353], ["S", "4a", 0.0517, 0.5147, 0.0933], ["S", "4a", 0.0698, 0.7489, 0.8564], ["S", "4a", 0.1061, 0.246, 0.8482], ["S", "4a", 0.1181, 0.0651, 0.221]], "relaxed_in": "r²SCAN+rVV10", "starting_structure": "a measured one from the Crystallography Open Database"}, "ground_state": {"method": "r²SCAN+rVV10", "program": "our DFT code", "energy_above_hull_meV_per_atom": 0, "magnetic_order_without_4f_moments": "none"}, "notes_on_the_results": {"notes": ["VASP then ran HSE06 on three of the defect's structures and on the perfect cell, with the atoms held. Those are the states that were stable in r²SCAN or might become so, and the hybrid hasn't tested any other charge. The valence-band top is the perfect cell's highest level, moved by r²SCAN's step from its k-point to the true top, and the gap of 3.8 eV is HSE06's by our DFT code. The 4f electrons of Sm are held in the core, so any band edge, level or trapping that they would bring is left out.", "As the Fermi level rises through the gap, the defect's charge goes from +1 to −1. (+1/−1) lies 2.51 eV above the valence-band top and 1.31 eV below the conduction-band bottom. It takes more than one electron at once (negative U), and there the charge 0 lies 0.62 eV higher.", "Counting from the valence-band top, the study from r²SCAN+rVV10's energies, in the same gap, has (+1/−1) at 2.44 eV.", "At a charge of +1, it has 1 S at 1.35 Å. At a charge of −1, it has 1 Si at 1.64 Å and 1 Sm at 2.23 Å, and one S atom has moved 0.9 Å away from it.", "HSE06 often makes so wide a gap too narrow, by a few tenths of an eV or, in the widest, by over 2 eV, so levels may lie further from one edge or both than is given, and one just inside the true gap may be missed."]}, "run_times": {"this_property": ["Our DFT code, r²SCAN single point, 2 runs (28 atoms): 24 s (12 k-points) and 89 s (60 k-points) on 4 vCPUs (Intel Xeon).", "Our DFT code, r²SCAN single point with band energies, 3 runs (28 atoms): from 26 s (12 k-points, bands at 13 k-points) to 70 s (36 k-points, bands at 4 k-points) on 4 vCPUs, summing to 2.3 min.", "Our DFT code, HSE06 single point with band energies (28 atoms, 8 k-points, bands at 2 k-points): 3.4 min on 32 vCPUs (Intel Xeon).", "Our DFT code, r²SCAN DFPT Γ-point phonons, permittivity and Born charges with their ground state (28 atoms, 12 k-points, 72-point k-mesh for the field's response in a reduced basis): 9.1 min on 16 vCPUs (AMD EPYC).", "pydefect, finite-size charge corrections, 13 runs: 2 to 3 s each on 4 vCPUs, summing to 32 s.", "Its runs, timed or not, include those on the perfect crystal, and the semilocal search for the defect's structures."]}}